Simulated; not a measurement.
{"formula": "MgTe2O5", "space_group": "Pbcn", "property": "surface energy and band edges", "of": {"face": "(1 1 0)", "termination": "O, with Mg at 0.25 Å beneath it as cut"}, "method": {"name": "r²SCAN on a slab, with HSE06 for the band edges that are marked so", "program": "dft", "known_error": "In our tests on ten faces, ionisation energies were on average 0.4 eV off in HSE06 and 0.8 in r²SCAN, and up to 1.1 and 1.7 too low (MgO), and seven faces' affinities 0.3 and 0.4 eV off on average, and up to 0.9 and 1.2; the surface energy is untested."}, "notes": ["The cut parts a slightly buckled plane of atoms, and a face that ends in the whole plane can have very different values.", "The cut breaks 10.3 Mg–O (2.08 to 2.10 Å) and 5.2 Te–O (2.40 Å) bonds per nm², for the two new faces together.", "The slab is bare and stoichiometric. A learned potential (PET-OMat) chose its cut and starting positions, from which r²SCAN relaxed it, with its middle held. A reconstruction may have been missed.", "The values leave out spin–orbit coupling.", "The remaining notes are on the crystal's structure and ground state.", "The gap in r²SCAN is typically 20 to 30% too narrow, by our tests."], "values": {"surface_energy_J_per_m2": 0.59, "ionisation_energy_eV": 6.1, "electron_affinity_eV": 3.36, "ionisation_energy_hse06_eV": 6.54, "electron_affinity_hse06_eV": 3.17, "gap_at_face_eV": 2.74, "tensile_surface_stress_averaged_over_directions_N_per_m": 0.3, "outer_atoms_move_out_from_slab_middle_A": {"O": 0.12}}, "structure": {"cell": {"a": 7.291, "b": 10.697, "c": 5.988}, "sites": [["Mg", "4c", 0, 0.0574, 0.25], ["Te", "8d", 0.1347, 0.3455, 0.009], ["O", "4c", 0, 0.4372, 0.25], ["O", "8d", 0.1485, 0.066, 0.5504], ["O", "8d", 0.1897, 0.2051, 0.1832]], "relaxed_in": "r²SCAN", "starting_structure": "a measured one from the Crystallography Open Database", "slab": {"atoms": 96, "thickness_A": 18.1, "surface_cell": {"a": 5.99, "b": 12.95, "gamma": 90.0}}}, "ground_state": {"method": "r²SCAN", "program": "dft", "energy_above_hull_meV_per_atom": 10, "magnetic_order": "none"}, "run_times": {"this_property": ["The learned potential PET-OMat, first guess at the structure, which DFT may not use (32 atoms): 9 s on 4 vCPUs (Intel Xeon).", "The learned potential PET-OMat, screening and relaxations of candidate slabs, 3 runs (at most 128 atoms): from 58 s (1 face) to 8.4 min (12 faces) on 16 vCPUs (Intel Xeon), summing to 12 min.", "r²SCAN relaxation in a fixed cell, 6 runs (cell with vacuum): from 9 s (32 atoms, 9 k-points, 5 steps) to 60 s (96 atoms, 6 k-points, 9 steps) on 16 vCPUs (AMD EPYC), summing to 3.9 min.", "r²SCAN single point, 7 runs (cell with vacuum): from 14 s (64 atoms, 3 k-points) to 40 s (96 atoms, 8 k-points) on 16 vCPUs (AMD EPYC), summing to 2.8 min.", "r²SCAN single point, 5 runs (32 atoms): from 19 s (30 k-points) to 27 s (32 k-points) on 4 vCPUs (AMD EPYC), summing to 1.9 min.", "r²SCAN single point with band energies, 3 runs (cell with vacuum): from 60 s (64 atoms, 12 k-points, bands at 29 k-points) to 1.8 min (96 atoms, 8 k-points, bands at 18 k-points) on 16 vCPUs (AMD EPYC), summing to 3.9 min.", "r²SCAN single point with band energies, 2 runs (32 atoms, bands at 1 k-point): 16 s (18 k-points) and 20 s (24 k-points) on 4 vCPUs (AMD EPYC).", "HSE06 single point with band energies (32 atoms, 24 k-points, bands at 1 k-point): 55 s on 16 vCPUs (AMD EPYC).", "HSE06 single point, 3 runs (cell with vacuum): from 33 s (32 atoms, 6 k-points) to 1.7 min (64 atoms, 4 k-points) on 16 vCPUs (AMD EPYC), summing to 3.6 min.", "Together these used 7.3 vCPU-hours.", "These runs were for 3 cuts of its faces together."]}}